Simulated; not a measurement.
{"formula": "Ba2TiAs2", "space_group": "Ibam", "property": "Bader charges", "method": {"name": "r²SCAN+rVV10, with Bader's analysis of the density", "program": "our DFT code", "known_error": "In our tests on over 100 crystals, our DFT code's and VASP's mean charges of an element differed by 0.01 e in the median, and by about 0.3 e at most, in perchlorates, where our DFT code's match a calculation with all the electrons."}, "notes": ["A Bader charge is not an oxidation state: in a salt it's usually smaller, and in an alloy it also counts how the atoms share the space.", "Our own script averages the atoms' charges, and gives any maximum of the density on a bond between two like atoms of a non-metal or metalloid to those atoms.", "Electrons between the atoms, as in an electride, count as an atom's unless the density has a maximum there.", "The remaining notes are on the crystal's structure and ground state.", "r²SCAN+rVV10 can give a metal moments that are too large, or that the real one lacks, and can choose the wrong order."], "values": {"mean_charges_e": {"Ba": 1.2, "Ti": 1.22, "As": -1.81}, "mean_basin_volumes_Å3": {"Ba": 30.4, "Ti": 12.6, "As": 39.3}}, "structure": {"cell": {"a": 7.061, "b": 13.414, "c": 6.418}, "sites": [["Ba", "8j", 0.1766, 0.3535, 0], ["Ti", "4a", 0, 0, 0.25], ["As", "8j", 0.2015, 0.1045, 0]], "relaxed_in": "r²SCAN+rVV10", "starting_structure": "a calculated one from the Alexandria database"}, "ground_state": {"method": "r²SCAN+rVV10", "program": "our DFT code", "energy_above_hull_meV_per_atom": 92, "magnetic_order": "antiferromagnetic"}, "run_times": {"this_property": ["Our DFT code, r²SCAN+rVV10 single point with Bader charges (20 atoms, 192 k-points, spin-polarised): 3.2 min on 16 vCPUs (Intel Xeon)."]}}